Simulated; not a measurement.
{"reaction": "[WO₄]²⁻ + C₆H₆O₂ ⇌ [WO₃(C₆H₄O₂)(H₂O)]²⁻", "what": "Exchange of hydroxide, oxide or water for C₆H₆O₂, to give W(VI) with 1 × catecholate, at a net charge of −2", "ligand": {"name": "catecholate", "as_a_neutral_molecule": "C₆H₆O₂", "SMILES_without_its_movable_protons,_and_with_its_donors_numbered": "[O-:1]c1ccccc1[O-:2]"}, "about": "An equilibrium in water at 25 °C and infinite dilution, of the sort that decides what wet etches, cleans and polishes dissolve and keep in solution. A complex here has one central atom, and is given in its lowest form found, with whatever number of bound waters that has. Ions and ligands are crossed to fill series, so many of these species would really precipitate, polymerise or react further, or form too slowly to be seen, and none of that is considered.", "series": ["Exchange of hydroxide, oxide or water for C₆H₆O₂, to give M(VI) with 1 × catecholate, at a net charge of −2", "Exchange of hydroxide, oxide or water for L, with a charge of 0, to give W(VI) with 1 × L, at a net charge of −2", "Exchange of hydroxide, oxide or water for C₆H₆O₂, to give W(VI) with n × catecholate, at a net charge of −2", "Exchange of hydroxide, oxide or water for C₆H₆O₂, to give W(VI) with 1 × catecholate, at a net charge of q"], "method": {"solvent": "There are two models of the water, both inside a continuum. The fuller one gives each solute 12 explicit outer waters, beyond any that are bound to its centre. The other has no outer waters. The continuum has no hydrogen bonds, and hydrates small or highly charged ions too weakly, so without outer waters a reaction that neutralises charge is often too favourable by many powers of ten.", "structures": "The learned potential OrbMol-v2, with a cheap continuum and corrections from DFT, searched the number of bound waters, the donors, the protons' places, the shape and the conformation. The lowest forms were then relaxed in B3LYP-D4 by PySCF, in C-PCM water with SMD's radii, with def2-SVP on H to F, def2-TZVP on heavier atoms (less the main groups' f functions), and diffuse functions on N, chalcogens and halogens. They were ranked by their free energy in ωB97M-V, the main method, less 8 kJ/mol for each bound water, which is our estimate of its gain from outer waters. The lowest was given outer waters, as were any close second and any likely form with one or two more bound waters, which may last only among outer ones. The lowest of those was then taken, by that method and the potential's vibrations, or by DFT's own where those were in doubt. It's used in every method. The model with no outer waters uses the form from which that cluster was begun, which needn't be its own lowest. Except under its clusters, a species is described below as it is with no outer waters.", "outer_waters": "The learned potential searched about 250 arrangements of the outer waters on that form, and B3LYP-D4 relaxed the whole of the likeliest cluster in which the solute keeps its protons and ligands. Its vibrations are from one-sided differences of DFT's forces, less the potential's estimate of their anharmonic error. A solute X has the chemical potential of X(H₂O)₁₂, less that of (H₂O)₁₂ at a twelfth of the liquid's concentration. One minimum so stands for the liquid's many arrangements. Bound waters may come off as it relaxes, which leaves more than 12 outer ones, and those further ones are subtracted at water's own chemical potential. The solute's conformation isn't searched again among the waters, so it may keep an inner hydrogen bond that they would really open. A free ligand, or an ion with only water's ligands, usually has the mean of two or three independent searches. Any CCSD(T) value with outer waters is ωB97M-V's, plus what CCSD(T) changes in the reaction without them, in which each proton is for this counted as H₃O⁺ less H₂O. There is none if a species has another form among the waters.", "free_energies": "All methods share the terms for nuclear motion: a rigid rotor with B3LYP-D4's unscaled harmonic vibrations, from differences of its forces, with Grimme's free-rotor entropy for modes under about 100 cm⁻¹. Small imaginary wavenumbers, which waters' nearly free turns often give, count as real. The terms include the spin's multiplicity and the symmetry number, which for a complex and its clusters is that of its donors on the nearest ideal polyhedron, halved if it's chiral and its ligand isn't. A linear complex has the whole molecule's, if that is larger. Other forms, conformers and orbital degeneracy aren't counted. Solutes are at 1 mol/L, and water is the pure liquid.", "stand_ins": "So it searched again, with a closed-shell element standing in for the centre, for the forms and outer waters of [WO₄]²⁻, and for the forms and outer waters of [WO₃(C₆H₄O₂)(H₂O)]²⁻. DFT relaxed both results with the real element, and the second was taken if it was clearly lower or a new form.", "energies": "Final energies are single points by PySCF, in the def2-TZVPD basis with density fitting, in SMD's continuum of water at 25 °C, with SMD18's radii for Br and I and at least 2 Å for each metal. Elements past Kr have def2's scalar-relativistic core potentials, and there is no other relativity, no spin–orbit coupling and no counterpoise correction. The second continuum is C-PCM, with 1.2 times the van der Waals radii (1.32 Å for H, and at least 2.4 Å for metals) and no surface tensions. The values in a vacuum are on the same structures. There most ions with two or more negative charges don't bind their last electrons, which only the basis holds in. CCSD(T) is a composite estimate of its basis limit in a vacuum, with ωB97M-V's solvation energy added: Hartree–Fock in quadruple zeta, MP2's correlation extrapolated from triple and quadruple zeta (both by PySCF), and Psi4's DLPNO-CCSD(T) less its local MP2 in triple zeta, with its normal cut-offs, but for a tight one on pairs and looser ones on triples. The bases are jun-cc-pV(n+d)Z for H, B to F and Al to Cl, cc-pwCVnZ for the d block, and aug-cc-pwCVnZ less its highest diffuse shell for the heavier p block, with core potentials from Cu on. The d block's outer cores and the heavier p block's d shells are correlated, and other cores are frozen. On 14 small reactions of ours, the local approximation was 0.014 eV (0.6% of their mean size) from canonical CCSD(T) on average, and at most 0.04 eV (3%), and bound every complex a little too weakly. The local approximation can err more for a metal's oxo ions than for other species. On seven such reactions it was within 0.04 eV of canonical CCSD(T) for four, and off by 1.0, 2.2 and 2.3 powers of ten for the rest, the last being for HMnO₄'s pKa with no outer waters, which it puts at −2.0 against the canonical −4.3 (about 50% off).", "water": "With outer waters, a water molecule's chemical potential is the step from (H₂O)₁₂ to (H₂O)₁₃, by the means of about 16 searches of each. Without them, it's that of one molecule in the continuum, at 55.34 mol/L.", "properties": "Charges, spins and Wiberg's bond orders are of ωB97M-V's orbitals in SMD, in intrinsic atomic orbitals that are built on the free atoms' Hartree–Fock orbitals. The frontier levels are that calculation's too, where the lowest empty one is often a diffuse state, and the dipole is about the centre of mass.", "tests": "Of 464 species that were searched again with twice the starts, 13 came out over 14 kJ/mol lower with outer waters, which is 2.5 powers of ten in a constant, and 13 as much higher. The largest fall was 25 kJ/mol. Of 925 searches of outer waters on ions that had several, 1 ended over 25 kJ/mol above their middle one, or the lower of two. Such a stray is left out, but wouldn't be noticed in a complex with a ligand, which nearly always has only one. In 189 reactions with no outer waters, ωB97M-V/def2-QZVPPD was 2.9 kJ/mol from the main method on average (4.2% of their free energies' mean size). In 189 reactions with no outer waters, ωB97M-V by Psi4 was 0.9 kJ/mol from the main method on average (1.3% of their free energies' mean size).", "runs": "The runs below include those on rival forms, whose warnings needn't apply to the forms that are used."}, "results": [{"model": "with 12 outer waters", "equation": "[WO₄]²⁻ + C₆H₆O₂ ⇌ [WO₃(C₆H₄O₂)(H₂O)]²⁻", "known_error": "We found too few measured constants of this sort to check it. As a rough guide, this is the check of our binding constants. Against 553 binding constants that were measured, or follow from measured constants, ωB97M-V's values with 12 outer waters were 2.5 powers of ten off on average (50% of their mean size), with a mean error of +1.8.", "scatter": "Independent searches of one solute's outer waters scatter by about 6 kJ/mol, which here is a standard deviation of about 1.3 in the value.", "log₁₀ K of exchange": {"ωB97M-V": 4.4, "PBE0-D3(BJ)": 2.9, "r²SCAN-D4": 4.8, "CCSD(T)": 5.2}, "agreement": "The 4 methods agree in sign, and span 2.3, or 52% of ωB97M-V's value. They share the structures and the model of the water, whose errors aren't in that spread."}, {"model": "with no outer waters", "equation": "[WO₄]²⁻ + C₆H₆O₂ ⇌ [WO₃(C₆H₄O₂)(H₂O)]²⁻", "known_error": "We found too few measured constants of this sort to check it. As a rough guide, this is the check of our binding constants. Against 553 binding constants that were measured, or follow from measured constants, ωB97M-V's values with no outer waters were 9.3 powers of ten off on average (185% of their mean size), with a mean error of +9.3.", "log₁₀ K of exchange": {"ωB97M-V": 2.1, "PBE0-D3(BJ)": 1.3, "r²SCAN-D4": 3.6, "LC-ωPBE-D3(BJ)": 1.7, "CCSD(T)": 2.9}, "agreement": "The 5 methods agree in sign, and span 2.3, or 110% of ωB97M-V's value. They share the structures and the model of the water, whose errors aren't in that spread.", "in_another_continuum": {"ωB97M-V in C-PCM": 3.5}}], "free_energy's_parts_kJ_per_mol": {"ωB97M-V energy in a vacuum": -148.0, "ωB97M-V SMD solvation": 95.2, "B3LYP-D4 nuclear motion, with spin and symmetry": 41.1, "total with no outer waters": -11.8, "ωB97M-V change to the model with outer waters": -13.1, "total with 12 outer waters": -24.9}, "species": [{"species": "[WO₄]²⁻", "spin": "singlet", "coordination_number": 4, "shape": "tetrahedral", "bonds_to_the_centre": [{"donor": "O", "B3LYP-D4_lengths_Å": [1.795, 1.795, 1.795, 1.795], "ωB97M-V_bond_orders": [1.31, 1.31, 1.31, 1.31]}], "ωB97M-V_charges_e": {"W": 1.99, "O, on average": -1.0}, "ωB97M-V_levels_eV": {"highest filled": -9.658, "lowest empty": 1.085}, "ωB97M-V_dipole_D": 0.0, "ωB97M-V_SMD_solvation_energy_kJ_per_mol": -933.3, "CCSD_T1_diagnostic": 0.0237, "B3LYP-D4_zero_point_energy_kJ_per_mol": 28.0, "B3LYP-D4_symmetric_stretch_of_the_bonds_to_the_centre_cm⁻¹": 911, "symmetry_number": 12, "searched": {"relaxations by the learned potential": 528, "constitutions ranked by DFT": 23, "forms that DFT began to relax": 11}, "its_clusters_with_outer_waters": [{"hydrogen_bonds_given_to_the_outer_waters": 0, "hydrogen_bonds_taken_from_them": 8, "ωB97M-V_charge_on_them_e": -0.57, "B3LYP-D4_bonds_to_the_centre_Å": {"O": [1.791, 1.792, 1.795, 1.796]}, "ωB97M-V_chemical_potential_less_that_with_no_outer_waters_kJ_per_mol": -34.4}, {"hydrogen_bonds_given_to_the_outer_waters": 0, "hydrogen_bonds_taken_from_them": 8, "ωB97M-V_charge_on_them_e": -0.56, "B3LYP-D4_bonds_to_the_centre_Å": {"O": [1.782, 1.79, 1.794, 1.812]}, "ωB97M-V_chemical_potential_less_that_with_no_outer_waters_kJ_per_mol": -26.1}, {"hydrogen_bonds_given_to_the_outer_waters": 0, "hydrogen_bonds_taken_from_them": 9, "ωB97M-V_charge_on_them_e": -0.61, "B3LYP-D4_bonds_to_the_centre_Å": {"O": [1.78, 1.789, 1.802, 1.805]}, "ωB97M-V_chemical_potential_less_that_with_no_outer_waters_kJ_per_mol": -30.8}]}, {"species": "C₆H₆O₂", "spin": "singlet", "the_ligands'_movable_protons_are_on": {"phenolic O": 2}, "most_positive_proton": {"on": "O", "ωB97M-V_charge_e": 0.426, "B3LYP-D4_bond_length_Å": 0.97}, "ωB97M-V_most_negative_donor's_charge_e": -0.57, "ωB97M-V_levels_eV": {"highest filled": -8.312, "lowest empty": 1.026}, "ωB97M-V_dipole_D": 3.54, "ωB97M-V_SMD_solvation_energy_kJ_per_mol": -33.1, "CCSD_T1_diagnostic": 0.0114, "B3LYP-D4_zero_point_energy_kJ_per_mol": 284.4, "symmetry_number": 1, "searched": {"relaxations by the learned potential": 132, "constitutions ranked by DFT": 1, "forms that DFT began to relax": 2}, "its_clusters_with_outer_waters": [{"hydrogen_bonds_given_to_the_outer_waters": 2, "hydrogen_bonds_taken_from_them": 3, "ωB97M-V_charge_on_them_e": 0.05, "ωB97M-V_chemical_potential_less_that_with_no_outer_waters_kJ_per_mol": 5.6}, {"hydrogen_bonds_given_to_the_outer_waters": 2, "hydrogen_bonds_taken_from_them": 3, "ωB97M-V_charge_on_them_e": 0.03, "ωB97M-V_chemical_potential_less_that_with_no_outer_waters_kJ_per_mol": 10.7}, {"hydrogen_bonds_given_to_the_outer_waters": 2, "hydrogen_bonds_taken_from_them": 3, "ωB97M-V_charge_on_them_e": 0.04, "ωB97M-V_chemical_potential_less_that_with_no_outer_waters_kJ_per_mol": 4.7}]}, {"species": "[WO₃(C₆H₄O₂)(H₂O)]²⁻", "spin": "singlet", "coordination_number": 6, "shape": "distorted octahedral", "opposite_each_other": ["H₂O and O", "O and phenolic O of C₆H₄O₂", "O and phenolic O of C₆H₄O₂"], "bonds_to_the_centre": [{"donor": "phenolic O of C₆H₄O₂", "B3LYP-D4_lengths_Å": [2.116, 2.117], "ωB97M-V_bond_orders": [0.44, 0.44]}, {"donor": "O", "B3LYP-D4_lengths_Å": [1.773, 1.787, 1.787], "ωB97M-V_bond_orders": [1.46, 1.38, 1.38]}, {"donor": "H₂O", "B3LYP-D4_lengths_Å": [2.569], "ωB97M-V_bond_orders": [0.13]}], "ωB97M-V_charges_e": {"W": 1.97, "C₆H₄O₂": -1.32, "O, on average": -0.91, "H₂O": 0.08}, "most_positive_proton": {"on": "O", "ωB97M-V_charge_e": 0.418, "B3LYP-D4_bond_length_Å": 0.971}, "ωB97M-V_levels_eV": {"highest filled": -7.421, "lowest empty": 0.999}, "ωB97M-V_dipole_D": 12.12, "ωB97M-V_SMD_solvation_energy_kJ_per_mol": -871.2, "CCSD_T1_diagnostic": 0.02, "B3LYP-D4_zero_point_energy_kJ_per_mol": 313.1, "symmetry_number": 1, "searched": {"relaxations by the learned potential": 352, "constitutions ranked by DFT": 47, "forms that DFT began to relax": 18}, "other_forms": [{"form": "[WO₃(C₆H₄O₂)]²⁻", "spin": "singlet", "shape": "trigonal bipyramidal", "donors": {"phenolic O of C₆H₄O₂": 2, "O": 3}, "free_energy_above_it_with_no_outer_waters_kJ_per_mol": {"ωB97M-V": -8.4, "PBE0-D3(BJ)": -13.8, "r²SCAN-D4": -7.1, "LC-ωPBE-D3(BJ)": -11.9}}], "B3LYP-D4_harmonic_wavenumbers_cm⁻¹": "47 68 104 124 139 152 184 217 223 231 250 325 328 334 340 399 450 467 518 554 582 609 622 754 759 776 792 825 864 881 900 940 982 1036 1106 1143 1234 1290 1293 1380 1478 1516 1586 1626 1627 3165 3173 3181 3190 3757 3834", "B3LYP-D4_atoms_Å": "W 0.000 0.000 0.000; O -0.614 1.978 0.436; C 0.327 2.927 0.537; C 0.081 4.279 0.793; C 1.161 5.174 0.880; C 2.473 4.718 0.718; C 2.728 3.359 0.465; C 1.658 2.464 0.371; O 1.772 1.150 0.138; H -0.949 4.624 0.921; H 0.970 6.232 1.077; H 3.310 5.419 0.788; H 3.750 2.991 0.339; O 1.036 -1.433 0.258; O -1.601 -0.521 0.598; O -0.202 0.069 -1.760; O 0.403 0.233 2.527; H -0.127 0.975 2.860; H 1.323 0.510 2.669", "forms_compared_with_outer_waters": {"about": "Each is from its own search, and as DFT left it. Their free energies are by ωB97M-V and the learned potential's vibrations, and are unsure by about 10 kJ/mol. ", "forms": [{"form": "[WO₃(C₆H₄O₂)(H₂O)]²⁻", "spin": "singlet", "shape": "octahedral", "donors": {"phenolic O of C₆H₄O₂": 2, "O": 3, "H₂O": 1}, "free_energy_kJ_per_mol": 0}, {"form": "[WO₃(C₆H₄O₂)]²⁻", "spin": "singlet", "shape": "trigonal bipyramidal", "donors": {"phenolic O of C₆H₄O₂": 2, "O": 3}, "free_energy_kJ_per_mol": 7}]}, "its_clusters_with_outer_waters": [{"hydrogen_bonds_given_to_the_outer_waters": 2, "hydrogen_bonds_taken_from_them": 8, "ωB97M-V_charge_on_them_e": -0.46, "B3LYP-D4_bonds_to_the_centre_Å": {"phenolic O of C₆H₄O₂": [2.109, 2.111], "O": [1.788, 1.79, 1.792], "H₂O": [2.339]}, "ωB97M-V_chemical_potential_less_that_with_no_outer_waters_kJ_per_mol": -36.5}], "the_first_cluster's_B3LYP-D4_atoms_Å": "W 0.000 0.000 0.000; O -0.602 2.020 0.061; C 0.309 2.950 0.395; C 0.049 4.314 0.536; C 1.098 5.178 0.893; C 2.387 4.679 1.108; C 2.651 3.305 0.973; C 1.612 2.445 0.616; O 1.732 1.116 0.460; H -0.961 4.694 0.366; H 0.901 6.247 1.002; H 3.197 5.358 1.386; H 3.652 2.902 1.143; O 0.919 -1.448 0.521; O -1.719 -0.481 0.139; O 0.244 -0.009 -1.771; O -0.272 0.325 2.300; H -1.043 0.889 2.561; H 0.515 0.601 2.831; O 3.913 0.342 -0.965; H 3.138 0.640 -0.426; H 3.506 -0.213 -1.669; O 2.455 -1.152 -2.819; H 1.609 -0.747 -2.493; H 2.541 -0.849 -3.735; O -2.619 -2.266 1.970; H -1.768 -2.727 2.148; H -2.356 -1.569 1.318; O 2.937 -1.424 2.390; H 2.245 -1.447 1.685; H 3.787 -1.308 1.906; O -1.666 1.278 -3.262; H -0.950 0.833 -2.743; H -1.501 2.225 -3.140; O -0.058 -3.367 2.180; H 0.325 -2.674 1.582; H 0.368 -3.211 3.036; O -2.550 1.705 2.903; H -2.885 2.031 2.030; H -2.430 2.504 3.438; O -3.698 0.468 -1.454; H -3.045 0.033 -0.852; H -3.119 0.803 -2.174; O 2.042 0.788 3.670; H 1.959 0.572 4.611; H 2.455 -0.017 3.255; O 5.255 -1.097 0.886; H 4.818 -0.565 0.167; H 5.896 -0.493 1.291; O -3.201 2.600 0.375; H -3.604 1.929 -0.217; H -2.232 2.474 0.203; O -4.358 -3.940 0.687; H -3.729 -3.343 1.167; H -4.985 -4.231 1.365"}], "run_times": ["a search by a learned potential (OrbMol-v2, with a cheap continuum), with single points by B3LYP-D4 in C-PCM water in PySCF, 3 runs (3 to 14 atoms): 18 to 140 s each on 8 vCPUs (AMD EPYC).", "relaxation of the likeliest forms by B3LYP-D4 in C-PCM water, in PySCF, 6 runs (3 to 14 atoms): 17 to 74 s each on 4 vCPUs (AMD EPYC).", "a search by a learned potential (OrbMol-v2, with a cheap continuum), with single points and forces by B3LYP-D4 in C-PCM water in PySCF, 2 runs (14 to 25 atoms): 142 to 1,088 s each on 8 vCPUs (AMD EPYC).", "a search by a learned potential (OrbMol-v2, with a cheap continuum and a closed-shell stand-in for the centre), with single points by B3LYP-D4 in C-PCM water in PySCF (14 atoms): 41 s on 8 vCPUs (AMD EPYC).", "a search by a learned potential (OrbMol-v2, with a cheap continuum and a closed-shell stand-in for the centre), with single points and forces by B3LYP-D4 in C-PCM water in PySCF, 2 runs (14 to 25 atoms): 165 to 864 s each on 8 vCPUs (AMD EPYC).", "vibrations by B3LYP-D4 in C-PCM water, in PySCF, 3 runs (3 to 14 atoms): 5 to 352 s each on 4 vCPUs (AMD EPYC).", "def2-TZVPD single points in PySCF, in four functionals in SMD water, and in ωB97M-V also in C-PCM and a vacuum, 8 runs (3 to 19 atoms): 11 to 964 s each on 4 vCPUs (AMD EPYC, Intel Xeon).", "a search for forms with more bound waters by a learned potential (OrbMol-v2, with a cheap continuum), with single points by B3LYP-D4 in C-PCM water in PySCF, 2 runs (11 to 22 atoms): 37 to 73 s each on 8 vCPUs (AMD EPYC).", "a search of outer waters by a learned potential (OrbMol-v2, with a cheap continuum), 8 runs (41 to 55 atoms): 595 to 1,308 s each on 32 vCPUs (AMD EPYC, Intel Xeon).", "relaxation with outer waters by B3LYP-D4 in C-PCM water, in PySCF, 13 runs (41 to 55 atoms): 470 to 1,999 s each on 16 vCPUs (AMD EPYC, Intel Xeon).", "a search of outer waters by a learned potential (OrbMol-v2, with a cheap continuum), with a closed-shell stand-in for the centre, 5 runs (41 to 55 atoms): 392 to 1,463 s each on 32 vCPUs (AMD EPYC, Intel Xeon).", "vibrations with outer waters by B3LYP-D4 in C-PCM water, in PySCF, 12 runs (41 to 55 atoms): 1,084 to 1,842 s each on 32 vCPUs (AMD EPYC, Intel Xeon).", "def2-TZVPD single points in PySCF, in three functionals in SMD water, 6 runs (41 to 50 atoms): 569 to 996 s each on 16 vCPUs (AMD EPYC, Intel Xeon).", "relaxation of the likeliest forms by B3LYP-D4 in C-PCM water, in PySCF, 2 runs (19 atoms): 473 to 545 s each on 8 vCPUs (AMD EPYC).", "vibrations by B3LYP-D4 in C-PCM water, in PySCF, 2 runs (16 to 19 atoms): 249 to 454 s each on 16 vCPUs (AMD EPYC).", "def2-TZVPD single points in PySCF, in three functionals in SMD water, 2 runs (52 to 55 atoms): 995 to 1,225 s each on 32 vCPUs (AMD EPYC)."]}